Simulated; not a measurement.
{"formula": "V4W2Al3", "space_group": "P-1", "property": "electric field gradients and quadrupole couplings", "method": {"name": "r²SCAN", "program": "dft", "known_error": "In our tests on 74 crystals, 83 quadrupole couplings of various elements lay typically 10% from the measured ones, and within 25% four times in five, though small ones can be far off."}, "notes": ["The gradients are for atoms at rest. Vzz is the tensor's principal value of largest size. A coupling is the size of eQVzz/h, for the isotope's tabulated quadrupole moment Q (Stone, IAEA, INDC(NDS)-0833, 2021). A site's number counts its element's sites in the structure's order.", "Spin–orbit coupling is left out, which can move the gradients at and beside W. In our tests it moved some heavy elements' by next to nothing, and Bi's in Bi₂Se₃ by over half.", "We haven't compared a gradient at W with measurement, so the known error doesn't cover it."], "caution": "Some of these results are doubtful; see the notes after them.", "values": {"sites": {"V1": {"Vzz_1e21_V_per_m2": 1.68, "asymmetry": 0.93, "isotope": "51V", "quadrupole_coupling_size_MHz": 2.11, "highest_NQR_line_MHz": 0.411}, "V2": {"Vzz_1e21_V_per_m2": 5.17, "asymmetry": 0.72, "isotope": "51V", "quadrupole_coupling_size_MHz": 6.5, "highest_NQR_line_MHz": 1.32}, "W": {"Vzz_1e21_V_per_m2": 17.3, "asymmetry": 0.3}, "Al1": {"Vzz_1e21_V_per_m2": 1.79, "asymmetry": 0.67, "Vzz_axis": "at 15° to its shortest bond (to Al)", "isotope": "27Al", "quadrupole_coupling_size_MHz": 6.35, "highest_NQR_line_MHz": 1.77}, "Al2": {"Vzz_1e21_V_per_m2": -1.74, "asymmetry": 0.35, "Vzz_axis": "at 45° to its shortest bond (to V)", "isotope": "27Al", "quadrupole_coupling_size_MHz": 6.18, "highest_NQR_line_MHz": 1.81}}}, "structure": {"cell": {"a": 2.642, "b": 6.754, "c": 7.459, "alpha": 100.59, "beta": 91.08, "gamma": 95.53}, "sites": [["V", "2i", 0.3873, 0.9953, 0.667], ["V", "2i", 0.4618, 0.3386, 0.2228], ["W", "2i", 0.2422, 0.6683, 0.1123], ["Al", "1a", 0, 0, 0], ["Al", "2i", 0.0819, 0.3159, 0.5509]], "relaxed_in": "r²SCAN", "starting_structure": "a calculated one from the Alexandria database"}, "ground_state": {"method": "r²SCAN", "program": "dft", "energy_above_hull_meV_per_atom": 104, "magnetic_order": "none"}, "notes_on_the_results": {"notes": ["By Löwdin's projections, Al1's p orbital along the axis of Vzz holds 0.76 electrons, and the two across it 0.92 each on average; Al2's p orbital along the axis of Vzz holds 0.96 electrons, and the two across it 0.80 each on average. These counts move charge from anions to cations, so they compare only between sites with like neighbours, and to about 0.03 electron. In our tests an imbalance of under 0.2 electron followed the gradient poorly.", "At V1, V2 and W, a coarser mesh of k-points may change the gradient by up to a quarter, or by 0.04 × 10²¹ V/m² where it is small.", "Where the asymmetry is near 1, Vzz's sign and axis say little."]}, "run_times": {"this_property": ["r²SCAN single point with electric field gradients, 2 runs (9 atoms): 30 s (1,536 k-points) and 40 s (3,360 k-points) on 16 vCPUs (AMD EPYC).", "r²SCAN single point (9 atoms, 720 k-points): 16 s on 16 vCPUs (AMD EPYC).", "Together these used 23 vCPU-minutes."]}}